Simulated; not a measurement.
{"formula": "(ClO2)RuF6", "space_group": "P2/c", "property": "band gap", "method": {"name": "HSE06, without phonons or spin–orbit coupling", "program": "dft", "known_error": "In our one test on a magnet of a 4d or 5d metal HSE06's gap was about 2 eV wider than the measured one, and in 44 magnetic insulators of 3d metals it missed by 0.7 eV on average."}, "notes": ["Whether the gap is direct is judged in the zone of the magnetic cell, which is twice as large as the crystal's primitive cell and folds its bands.", "Excitations within a partly filled d shell can absorb light far below this gap.", "The remaining notes are on the crystal's structure and ground state.", "r²SCAN+rVV10 can choose the wrong magnetic order, or give one to a crystal that really has none."], "caution": "The crystal's structure or ground state is in some doubt; see the notes after the results.", "structure": {"cell": {"a": 6.956, "b": 5.627, "c": 9.503, "beta": 133}, "sites": [["Ru", "2e", 0, -0.0072, 0.25], ["Cl", "2f", 0.5, 0.6398, 0.25], ["O", "4g", 0.3627, 0.491, 0.5777], ["F", "4g", 0.1386, 0.2551, 0.7051], ["F", "4g", 0.1461, 0.2204, 0.2078], ["F", "4g", 0.3029, 0.0106, 1.0108]], "relaxed_in": "r²SCAN+rVV10", "starting_structure": "a calculated one from the Materials Project"}, "values": {"band_gap_eV": 2.94, "gap_type": "direct", "least_direct_gap_eV": 2.94}, "ground_state": {"method": "r²SCAN+rVV10", "program": "dft", "energy_above_hull_meV_per_atom": 0, "band_gap_eV": 1.32, "magnetic_order": "antiferromagnetic"}, "notes_on_the_results": {"notes": ["The remaining notes are on the crystal's structure and ground state.", "The ground state leaves out spin–orbit coupling, which is strong on Ru, and can change or remove the moments, and with them the order and any gap."]}, "run_times": {"this_property": ["HSE06 single point with band energies (40 atoms, 16 k-points, bands at 4 k-points, spin-polarised): 91 s on 32 vCPUs (AMD EPYC)."]}}